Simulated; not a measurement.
{"formula": "Ta4FeP", "space_group": "P4/mcc", "property": "surface energy and work function", "of": {"face": "(1 1 0)", "termination": "half a plane of Ta, with Ta at 1.38 Å, FeP at 2.14 Å, Ta at 2.90 Å, 2 Ta at 4.32 Å and Ta at 5.73 Å beneath it as cut"}, "method": {"name": "r²SCAN on a slab", "program": "dft", "known_error": "In our r²SCAN tests on four faces of Fe and Ni, work functions were 0.25 to 1.0 eV too low, and Fe's mean surface energy matched measurement; other magnets' are untested."}, "notes": ["The slab was started in the crystal's magnetic order, and no other was tried at the face.", "The surface stress is rough: in our test on one face of a metal, it went from 0.8 to 1.9 N/m with the mesh and the thickness.", "The moments are sizes, for each element's outermost atoms, however deep those lie. Each is within a sphere whose radius is about 0.4 of its atom's shortest bond, so a change in that bond at the face changes the value by that alone.", "The cut leaves half of one plane on each side, and a face that ends in a whole plane can have very different values.", "The cut breaks 46.4 Ta–Ta (2.83 to 3.30 Å) and 18.6 Ta–P (2.64 Å) bonds per nm², for the two new faces together.", "The slab is bare and stoichiometric. A learned potential (PET-OMat) chose its cut and starting positions, from which r²SCAN relaxed it. A reconstruction may have been missed, and no other thickness was tried.", "The values leave out spin–orbit coupling.", "The remaining notes are on the crystal's structure and ground state.", "A real form can lie above another if it is made at high pressure or temperature. DFT can also misrank two forms, as r²SCAN puts rutile above anatase, and hcp Co above bcc.", "r²SCAN puts the magnetic metals Cr, Fe and Co too low in energy beside many of their compounds, so one that has been made can seem unstable, most of all where that element is among its competing phases.", "r²SCAN can give a metal moments that are too large, or that the real one lacks, and can choose the wrong order."], "caution": "The crystal's structure or ground state is in some doubt; see the notes after the results.", "values": {"surface_energy_J_per_m2": 2.91, "work_function_eV": 3.82, "tensile_surface_stress_averaged_over_directions_N_per_m": 1.1, "outer_atoms_move_out_from_slab_middle_A": {"Ta": -0.3}, "moment_within_spheres_of_topmost_atoms_μB": {"Fe": 0.44}, "their_moment_within_spheres_in_the_crystal_μB": {"Fe": 1.39}}, "structure": {"cell": {"a": 6.153, "c": 4.949}, "sites": [["Ta", "8m", 0.159, 0.3335, 0], ["Fe", "2a", 0, 0, 0.25], ["P", "2c", 0.5, 0.5, 0.25]], "relaxed_in": "r²SCAN", "starting_structure": "a calculated one from the Materials Project", "slab": {"atoms": 48, "thickness_A": 17.4, "surface_cell": {"a": 4.95, "b": 8.7, "gamma": 90.0}}}, "ground_state": {"method": "r²SCAN", "program": "dft", "energy_above_hull_meV_per_atom": 148, "magnetic_order": "antiferromagnetic", "kind_of_order_is_decided_in_this_method": false}, "notes_on_the_results": {"notes": ["Another cut of this face gives 2.87 J/m², as the mean of its two sides.", "The remaining notes are on the crystal's structure and ground state.", "The crystal lies 148 meV per atom above another structure of this formula, one from our own calculations in space group P4/nbm.", "The magnetic order is undecided, since the lowest states are too close to rank with confidence."]}, "run_times": {"this_property": ["The learned potential PET-OMat, first guess at the structure, which DFT may not use (24 atoms): 8 s on 4 vCPUs (AMD EPYC).", "The learned potential PET-OMat, screening and relaxations of candidate slabs, 4 runs: from 10 s (at most 115 atoms) to 1.9 min (at most 96 atoms, 8 faces) on 16 vCPUs, summing to 4.0 min.", "r²SCAN relaxation in a fixed cell, 7 runs (spin-polarised, cell with vacuum): from 2.8 min (48 atoms, 24 k-points, 7 steps) to 14 min (72 atoms, 25 k-points, 7 steps) on 16 vCPUs (AMD EPYC), summing to 39 min.", "r²SCAN single point, 9 runs: from 44 s (24 atoms, 686 k-points, spin-polarised) to 11 min (72 atoms, 49 k-points, spin-polarised, cell with vacuum) on 16 vCPUs (AMD EPYC), summing to 32 min.", "Together these used 20 vCPU-hours.", "These runs were for 6 cuts of its faces together."]}}